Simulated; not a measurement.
{"film": "amorphous Al₃O₃N", "guest": "Al", "charge": "+1", "method": "Plane-wave PAW DFT in our DFT code, at Γ, in fixed periodic cells with one added atom of the guest. Many starts were proposed by a learned potential, and r²SCAN found every structure here, with a cutoff of 330 eV, coarse grids and a held total spin. Energies are single points at those structures, with a free spin and the program's search for lower electronic states, in r²SCAN, r²SCAN+rVV10 and PBEsol at 570 eV, and in HSE06 and DD-PBE0 at 510 eV. (The cutoffs are smooth, and the program's warnings quote their upper ends, 10% higher.) Another method may prefer another site, spin or path than r²SCAN's. DD-PBE0 is PBE0 with 1/ε∞ of exact exchange, here 0.31. A full shell with a wide gap was tested for a magnetic state only in r²SCAN. There is no spin–orbit coupling, and no thermal or zero-point term. A cell's highest filled and lowest empty Kohn–Sham levels are given where they lie at the guest, shifted for its images, which can put them outside the gap.", "cells": "The film is modelled by 6 periodic cells, with no surface, which were chosen from 12 for a low energy and a wide gap. First the learned potential PET-MAD-S 1.6 quenched them from the melt at a median rate of about 60 K/ps, with springs to keep hot anions from pairing. r²SCAN, in an earlier build of our DFT code, then aged each by keeping whichever of over 100 local disturbances lowered it, and r²SCAN+rVV10 relaxed it to zero stress. This record uses 2 of them.", "check_against_measurements": "This film and charge haven't been checked. In the method's main check, which it missed, singly charged ions' barriers in SiO₂ and As₂Se₃ were about a quarter too low. Six looser comparisons were from 56% too low to 31% too high, and four disputed or doubtful measurements were missed by factors of 2 to 9.", "known_errors": "Cells' barriers scatter by a median 21% of their mean. A missed chain leaves a barrier too high, and a missed site too low. Searched twice as hard from another seed, 11 barriers under 2.8 eV moved by a mean of 7% (37% at worst). Higher ones are usually too high: 11 moved by a mean of 12% (39% at worst), mostly downwards. The RPA, at r²SCAN's structures, differed from 113 full shells' barriers by a mean of 4%, and VASP's r²SCAN from 14 barriers by 1%. In cells four times as large, 9 barriers at charge +1 moved by a mean of 1.4%, and 3 other saddles weren't found again. Real films have rarer and deeper traps, and other defects, than a few small cells do.", "film_alone": {"atoms_in_a_cell": {"Al": 48, "N": 16, "O": 48}, "density_g_per_cm3": 3.19, "r²SCAN_permittivity_at_Γ_as_a_median_of_three_cells": {"static": 8.93, "optical": 3.19}, "gap_at_Γ_eV": {"r²SCAN": 3.8, "r²SCAN+rVV10": 3.74, "PBEsol": 3.14, "HSE06": 4.7, "DD-PBE0": 5.99}}, "definitions": "A cell's barrier is the highest top on the lowest chain of hops found that takes the guest from its lowest site to a site at least 10 Å away, and counts from the lowest site. The search, in r²SCAN, pulled the guest from the low sites in many directions, ran elastic bands between some of them, converged the saddles that mattered, and relaxed to both sides of each. The other methods were run only at the first site and r²SCAN's one or two highest tops, so they can miss their own highest. It's that atom's own barrier, with no field and no other defect. The charge is the whole cell's, and the barrier has no correction for its images. The film's strain energy is that of its atoms as they stand, with the guest taken away, over the untouched film. Its lasting change compares the last site with the first, each emptied and relaxed. Two of the film's atoms count as bonded up to 0.33 Å over their covalent radii's sum, unless both are Si, Ge, B or P and they share two or more N, O or C neighbours. A bond is listed as broken or made only if their distance also changes by over 0.5 Å, and a metal's contacts with metals, Si or Ge aren't listed.", "this_charge's_mean_energy_over_the_stablest_at_mid-gap_eV": {"HSE06": 1.44}, "mean_barrier_eV": {"r²SCAN+rVV10": 3.03, "PBEsol": 2.89, "HSE06": 2.93, "DD-PBE0": 3.04}, "methods_spread_percent_of_r²SCAN's": 5, "methods_agree_on_the_cells'_order": true, "rates": {"about": "log₁₀ of the rate a second of such a move, from each method's mean barrier, with an assumed prefactor of 10¹³ a second, no field, and the film and the charge unchanged. An error of 0.2 eV is 1.5 powers of ten at 400 °C.", "100 °C": {"r²SCAN": -27.1, "r²SCAN+rVV10": -27.9, "PBEsol": -26.0, "HSE06": -26.6, "DD-PBE0": -28.1, "r²SCAN's_slowest_and_fastest_cells": [-38.2, -16.1]}, "400 °C": {"r²SCAN": -9.2, "r²SCAN+rVV10": -9.7, "PBEsol": -8.6, "HSE06": -8.9, "DD-PBE0": -9.8, "r²SCAN's_slowest_and_fastest_cells": [-15.4, -3.1]}}, "by_cell": {"cell 1": {"search": "8 paths that a learned potential proposed, 592 pulls and 17 bands met 208 sites and 48 converged saddles, in 19,758 force calls, of which the last 9,251 gained little or nothing.", "barrier_eV": {"r²SCAN": 3.79, "r²SCAN+rVV10": 3.88, "PBEsol": 3.69, "HSE06": 3.54, "DD-PBE0": 3.46, "RPA on r²SCAN's orbitals, at Γ only, with a screening cutoff of 400 eV": 3.76}, "r²SCAN": {"lowest_site": {"film's_bonds_changed": {"broken": {"Al–N": 1, "Al–O": 5}, "made": {"Al–O": 3, "Al–N": 1}}, "neighbours_Å": "O 1.85, O 1.92, O 1.93, O 2.02, Al 2.79", "guest's_Bader_charge_e": 2.07, "cell's_moment_μB": 0, "highest_filled_level": {"over_the_film's_valence_edge_eV": 0.74, "share_on_the_guest": 0.26}, "film's_strain_energy_eV": 6.7, "atoms_within_3.6_Å_of_the_guest_xyz": "O -0.96 0.61 -1.46; O 0.27 -1.76 -0.72; O 1.93 -0.05 -0.08; O 0.32 1.97 0.30; Al -0.37 2.32 -1.34; Al -2.44 0.50 1.27; Al -2.54 -0.15 -1.45; Al 2.55 0.28 -1.73; Al 2.77 0.17 1.47; N 1.41 1.56 -2.37; Al 1.96 -2.35 -1.03; Al -0.72 -2.67 -1.87; N 1.74 -0.54 2.87; Al 1.66 2.95 0.90; O 2.12 -1.32 -2.52"}, "highest_top": {"distance_from_the_lowest_site_Å": 6.6, "film's_bonds_changed_since_then": {"broken": {"Al–O": 7, "Al–N": 3}, "made": {"Al–O": 6, "Al–N": 1}}, "neighbours_Å": "O 1.86, O 1.88, N 2.03, O 2.05, N 2.48", "guest's_Bader_charge_e": 2.44, "cell's_moment_μB": 0, "film's_strain_energy_eV": 8.84, "atoms_within_3.6_Å_of_the_guest_xyz": "O 0.09 -0.42 1.82; O 0.43 -0.37 -1.80; N -1.34 -1.45 -0.45; O -0.86 1.73 -0.70; Al 0.39 -2.10 -1.13; N 1.79 -1.73 0.04; Al 0.70 2.66 -0.21; Al -0.75 0.95 -2.57; O -2.55 0.76 1.09; Al 2.34 1.17 -1.20; Al 0.60 1.11 2.64; N 1.48 2.26 1.54; Al 0.02 -2.24 2.37; Al -2.51 2.25 0.19; Al -1.84 -1.80 -2.26; O -2.21 -0.14 -2.71; Al 2.62 -1.76 1.62; O -0.98 1.71 3.01"}, "hops": [{"top_eV": 3.24, "neighbours_at_the_top_Å": "O 1.74, O 2.04, Al 2.66", "next_site_eV": 1.06, "neighbours_there_Å": "O 1.84, O 1.86, O 1.98, Al 2.81", "guest_moves_Å": 2.7, "film's_largest_move_Å": 2.1, "lesser_sites_passed": 4}, {"top_eV": 3.75, "neighbours_at_the_top_Å": "O 1.78, O 1.80, O 1.88, Al 2.33", "next_site_eV": 2.37, "neighbours_there_Å": "O 1.81, O 1.84, O 1.98, O 1.98, O 2.03, Al 2.40", "guest_moves_Å": 4.7, "film's_largest_move_Å": 1.5, "lesser_sites_passed": 3}, {"top_eV": 3.55, "neighbours_at_the_top_Å": "O 1.76, O 1.82, O 1.92, Al 2.41, O 2.43", "next_site_eV": 1.84, "neighbours_there_Å": "O 1.84, O 1.85, N 1.86, O 1.88, O 2.03", "guest_moves_Å": 3.1, "film's_largest_move_Å": 1.2, "lesser_sites_passed": 8}, {"top_eV": 3.79, "neighbours_at_the_top_Å": "O 1.86, O 1.88, N 2.03, O 2.05, N 2.48", "next_site_eV": 0.85, "neighbours_there_Å": "O 1.81, O 1.82, N 1.85, O 2.43, Al 2.53, Al 2.70", "guest_moves_Å": 3.1, "film's_largest_move_Å": 2.4}, {"top_eV": 2.8, "neighbours_at_the_top_Å": "O 1.71, N 1.78, Al 2.52, Al 2.81", "next_site_eV": 1.76, "neighbours_there_Å": "N 1.85, O 1.86, O 1.92, Al 2.54", "guest_moves_Å": 1.9, "film's_largest_move_Å": 1.7, "lesser_sites_passed": 2}, {"top_eV": 3.15, "neighbours_at_the_top_Å": "O 1.76, N 1.83, O 2.08, Al 2.37, Al 2.91", "next_site_eV": 2.2, "neighbours_there_Å": "O 1.81, O 1.87, O 1.87, Al 2.48", "guest_moves_Å": 3.5, "film's_largest_move_Å": 1.8, "lesser_sites_passed": 3}], "film's_bonds_changed_at_the_end": {"broken": {"Al–O": 7, "Al–N": 1}, "made": {"Al–O": 6, "Al–N": 1}}, "lasting_change_in_the_film_eV": -1.49}}, "cell 2": {"search": "6 paths that a learned potential proposed, 404 pulls and 17 bands met 195 sites and 52 converged saddles, in 13,899 force calls, of which the last 4,233 gained little or nothing.", "barrier_eV": {"r²SCAN+rVV10": 2.17, "PBEsol": 2.09, "HSE06": 2.33, "DD-PBE0": 2.62}, "r²SCAN": {"lowest_site": {"film's_bonds_changed": {"broken": {"Al–O": 4}, "made": {"Al–O": 4}}, "neighbours_Å": "O 1.77, O 1.90, O 1.94, Al 2.52", "cell's_moment_μB": 0, "highest_filled_level": {"over_the_film's_valence_edge_eV": 0.6, "share_on_the_guest": 0.31}, "film's_strain_energy_eV": 5.65, "atoms_within_3.6_Å_of_the_guest_xyz": "O -1.67 -0.58 0.10; O -0.76 1.72 -0.30; O 0.90 0.38 -1.68; Al 1.04 0.78 2.16; Al -0.22 1.68 -2.02; Al -1.53 -2.26 0.83; N 0.01 -2.92 -0.03; O -0.62 -1.86 2.36; Al 1.04 -2.62 1.54; O -0.44 0.94 3.15; N 1.43 2.53 1.62; Al 0.46 3.29 0.17; Al 2.52 -0.17 -2.29; O 2.59 -1.72 -1.44; Al -2.22 2.57 0.45; Al -3.25 -0.96 -0.79; Al 1.20 -2.93 -1.49; O -2.23 -1.46 -2.39"}, "highest_top": {"distance_from_the_lowest_site_Å": 1.9, "film's_bonds_changed_since_then": {"broken": {"Al–O": 5}, "made": {"Al–O": 4}}, "neighbours_Å": "O 1.81, O 1.83, O 1.95, O 2.04, O 2.06, O 2.30", "guest's_Bader_charge_e": 2.54, "cell's_moment_μB": 0, "film's_strain_energy_eV": 5.66}, "hops": [{"neighbours_at_the_top_Å": "O 1.81, O 1.83, O 1.95, O 2.04, O 2.06, O 2.30", "next_site_eV": 0.96, "neighbours_there_Å": "O 1.76, O 1.79, O 1.84, O 1.94, O 2.04", "guest_moves_Å": 2.7, "film's_largest_move_Å": 1.6, "lesser_sites_passed": 3}, {"top_eV": 2.13, "top_is": "a site with next to no barrier beside it", "neighbours_at_the_top_Å": "O 1.74, O 1.74, O 1.88, O 2.03, O 2.41", "next_site_eV": 0.84, "neighbours_there_Å": "O 1.76, O 1.77, O 1.84, O 1.90", "guest_moves_Å": 1.7, "film's_largest_move_Å": 1.5, "lesser_sites_passed": 1}, {"top_eV": 1.98, "neighbours_at_the_top_Å": "O 1.76, O 1.80, O 1.92, O 1.95, O 2.02", "next_site_eV": 0.53, "neighbours_there_Å": "O 1.86, O 1.92, N 1.93, O 1.93, O 2.03", "guest_moves_Å": 2.5, "film's_largest_move_Å": 2.4, "lesser_sites_passed": 6}, {"top_eV": 2.0, "neighbours_at_the_top_Å": "O 1.71, O 1.73, O 1.77", "next_site_eV": 0.48, "neighbours_there_Å": "O 1.75, O 1.76, O 1.76, O 1.79", "guest_moves_Å": 3.6, "film's_largest_move_Å": 1.4, "lesser_sites_passed": 4}, {"top_eV": 1.28, "neighbours_at_the_top_Å": "O 1.74, O 1.75, O 1.77, O 2.06, O 2.29", "next_site_eV": 0.52, "neighbours_there_Å": "O 1.74, O 1.76, O 1.76, O 1.79", "guest_moves_Å": 1.3, "film's_largest_move_Å": 1.1}, {"top_eV": 1.71, "neighbours_at_the_top_Å": "O 1.76, O 1.78, O 1.83, N 2.18, O 2.39", "next_site_eV": 1.58, "neighbours_there_Å": "O 1.76, O 1.80, O 1.86, O 1.92, N 2.37", "guest_moves_Å": 1.1, "film's_largest_move_Å": 1.0}], "film's_bonds_changed_at_the_end": {"broken": {"Al–O": 9, "Al–N": 1}, "made": {"Al–O": 8, "Al–N": 1}}, "lasting_change_in_the_film_eV": 1.9}}}, "doubts": ["Some of these results are doubtful; see the notes after them."], "notes_on_the_results": {"doubts": ["At the highest top in cell 1, in PBEsol, an electron lies in the film, away from the guest.", "At the highest top in cell 2, in r²SCAN, r²SCAN+rVV10, PBEsol, HSE06 and DD-PBE0, an electron lies in the film, away from the guest.", "At the highest top in cell 2, the program questions the state or energy in HSE06 and DD-PBE0 (gap_may_close).", "In cell 2 the guest leaves the film damaged, so a lower way probably exists, which may be a collective one.", "In the single step over the highest top in cell 2, one of the film's atoms moves 0.8 Å, and the guest only 0.3 Å. That may be what frees the guest, or a lower chain may avoid it."]}, "run_times": ["further relaxations at one charge, in r²SCAN at the searches' cutoff, in our DFT code, 2 runs (113 atoms): 635 to 652 s each on 8 vCPUs (AMD EPYC).", "a stretch of the search for hops, in r²SCAN at the searches' cutoff, in our DFT code, 7 runs (113 atoms): 1,379 to 7,370 s each on 8 vCPUs (AMD EPYC).", "searches for saddles and their ends with a learned potential, and not DFT, 4 runs (113 atoms): 313 to 695 s each on one shared H100.", "saddles from proposed paths, in r²SCAN at the searches' cutoff, in our DFT code, 2 runs (113 atoms): 2,199 to 2,425 s each on 8 vCPUs (AMD EPYC).", "a stretch of the search for hops, in r²SCAN at the searches' cutoff, in our DFT code (113 atoms): 921 s on one H100.", "single points in r²SCAN, with the search for lower states, in our DFT code, 8 runs (112 to 113 atoms): 36 to 430 s each on 8 vCPUs (AMD EPYC).", "single points in r²SCAN, then r²SCAN+rVV10, then PBEsol, with the search for lower states, in our DFT code, 6 runs (113 atoms): 68 to 90 s each on 8 vCPUs (AMD EPYC, Intel Xeon).", "single points in HSE06, then DD-PBE0, with the search for lower states, in our DFT code, 6 runs (113 atoms): 15 to 24 s each on one H200.", "relaxations of the film with the guest taken out, in r²SCAN at the searches' cutoff, in our DFT code, 2 runs (112 atoms): 286 to 432 s each on 4 vCPUs (AMD EPYC).", "single point with r²SCAN, then the RPA, in our DFT code, 3 runs (113 atoms): 26 to 32 s each on one H200.", "bands that could complete a lower chain, in r²SCAN at the searches' cutoff, in our DFT code (113 atoms): 50 s on one H100."]}